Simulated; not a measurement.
{"formula": "Sn2P2S6", "space_group": "Pc", "property": "Seebeck coefficient against doping and temperature", "of": {"carriers": "electrons"}, "method": {"name": "Boltzmann equation at a constant relaxation time, on r²SCAN's bands with spin–orbit coupling", "program": "The DFT code and BoltzTraP2 26.3.1", "known_error": "In our only tests with gaps over 1 eV in r²SCAN, on three oxides and TiCoSb, whose gaps reach 2.2 eV, it fell short of all 14 measured coefficients, typically by a third. Our checks add no k-points between the lines that a note describes, so a value can occasionally be off by several times what they show, above all where many bands cross near an edge, as in a supercell."}, "notes": ["Each mass is that of one parabolic band with as many electrons and the same conductivity or Seebeck coefficient.", "The values without an axis are for grains of all orientations side by side. In so low a symmetry the axes are the conductivity's principal ones, which are found anew at each doping and temperature.", "While one sign of carrier conducts, the coefficient depends on how the relaxation time changes with energy, and not on its length. The second set of values has scattering in proportion to the density of states, which in doped crystals missed measurements by more, nearly always falling short, and sometimes had the wrong sign.", "The highest power factor is sought among the dopings of 10¹⁷ to 10²¹ per cm³ that give the coefficient the carriers' own sign, and leave the Fermi level within 0.5 eV of the gap.", "Doping only moves the Fermi level in the static crystal's bands, which is crude at 10²¹ per cm³. Phonon drag and polarons are left out, and whether the crystal can be so doped or so heated isn't calculated.", "The remaining notes are on the crystal's structure and ground state.", "The gap in r²SCAN is typically 20 to 30% too narrow, by our tests."], "caution": "The crystal's structure or ground state is in some doubt; see the notes after the results.", "values": {"net_doping_per_cm3": [1e+18, 1e+19, 1e+20, 1e+21], "seebeck_coefficient_microvolt_per_K": {"300 K": [-542, -345, -154, -35], "600 K": [-619, -421, -227, -68], "900 K": [-668, -469, -273, -98]}, "seebeck_coefficient_with_scattering_by_density_of_states_microvolt_per_K": {"300 K": [-507, -312, -130, 15], "600 K": [-575, -376, -180, 0], "900 K": [-614, -415, -217, -30]}, "seebeck_coefficient_by_axis_microvolt_per_K": {"best conducting": {"300 K": [-540, -342, -150, -24], "600 K": [-611, -412, -217, -53], "900 K": [-655, -457, -261, -83]}, "second": {"300 K": [-550, -353, -164, -52], "600 K": [-642, -444, -251, -90], "900 K": [-695, -496, -301, -120]}, "third": {"300 K": [-548, -351, -168, -50], "600 K": [-636, -438, -244, -92], "900 K": [-690, -492, -296, -122]}}, "conductivity_over_relaxation_time_1e18_per_ohm_m_s": {"300 K": [0.034, 0.34, 3.4, 26], "600 K": [0.032, 0.32, 3.1, 22], "900 K": [0.026, 0.26, 2.5, 18]}, "conductivity_over_relaxation_time_by_axis_1e18_per_ohm_m_s": {"best conducting": {"300 K": [0.076, 0.76, 7.6, 48], "600 K": [0.068, 0.67, 6.5, 40], "900 K": [0.053, 0.53, 5.1, 33]}, "second": {"300 K": [0.017, 0.17, 1.8, 20], "600 K": [0.018, 0.18, 1.8, 17], "900 K": [0.017, 0.17, 1.7, 14]}, "third": {"300 K": [0.0096, 0.096, 0.98, 8.9], "600 K": [0.0097, 0.097, 0.98, 8.3], "900 K": [0.0088, 0.088, 0.87, 7.2]}}, "fermi_level_above_the_conduction_band_bottom_eV": {"300 K": [-0.1, -0.03, 0.04, 0.23], "600 K": [-0.25, -0.13, 0.0, 0.21], "900 K": [-0.43, -0.25, -0.06, 0.18]}, "conductivity_mass_in_electron_masses": {"300 K": [0.82, 0.82, 0.82, 1.1], "600 K": [0.89, 0.89, 0.91, 1.3], "900 K": [1.1, 1.1, 1.1, 1.6]}, "seebeck_mass_in_electron_masses": {"300 K": [1.5, 1.5, 1.4, 1.2], "600 K": [1.3, 1.3, 1.3, 1.2], "900 K": [1.3, 1.3, 1.3, 1.2]}, "highest_power_factor_over_relaxation_time_1e10_W_per_m_K2_s": {"300 K": 8.1, "600 K": 18, "900 K": 24}, "doping_at_that_power_factor_per_cm3": {"300 K": 1e+20, "600 K": 2e+20, "900 K": 3e+20}, "seebeck_coefficient_at_that_power_factor_microvolt_per_K": {"300 K": -157, "600 K": -163, "900 K": -177}, "gap_of_these_bands_eV": 2.34}, "structure": {"cell": {"a": 6.601, "b": 7.577, "c": 11.885, "beta": 123.88}, "sites": [["Sn", "2a", 0, 0.1042, 0], ["Sn", "2a", 0.4599, 0.3623, 0.5175], ["P", "2a", 0.08, 0.3628, 0.6414], ["P", "2a", 0.3289, 0.1435, 0.7708], ["S", "2a", 0.101, 0.0527, 0.2494], ["S", "2a", 0.3121, 0.4507, 0.1524], ["S", "2a", 0.4889, 0.0681, 0.6723], ["S", "2a", 0.5569, 0.2309, 0.9612], ["S", "2a", 0.8575, 0.2513, 0.4562], ["S", "2a", 0.905, 0.4525, 0.726]], "relaxed_in": "r²SCAN", "starting_structure": "a measured one from the Crystallography Open Database"}, "ground_state": {"method": "r²SCAN", "program": "dft", "energy_above_hull_meV_per_atom": 0, "magnetic_order": "none"}, "notes_on_the_results": {"notes": ["The bands have a gap of 2.34 eV, against a gap of 2.38 eV without spin–orbit coupling.", "Within 0.3 eV of their bottom, the conduction bands have minima at a point near k = (0.5, 0.21, −1) (2 valleys, in one spin–orbit branch), at the zone-boundary point k = (0.5, 0, −1) (one valley, in one spin–orbit branch, 0.02 eV higher), at a point near k = (0, 0.19, 0) (2 valleys, in one spin–orbit branch, 0.15 eV higher), at Γ (one valley, in one spin–orbit branch, 0.17 eV higher) and further off at other points. Here k is in the reciprocal axes of the conventional cell. Valleys with a barrier of under 15 meV between them count as one. Where the coupling parts the spins, a valley that is named for a point may lie beside it. Where two bands cross, the interpolation can make the crossing look like a valley.", "The sums count the calculated bands' states within 1.2 eV of the band edges, with BoltzTraP2's limit on the Fermi function's argument (fd._FD_XMAX) set to 60. For the second set, our script finds the mean squared velocity at each energy in bins of 0.005 meV, on up to eight randomly shifted k-meshes.", "BoltzTraP2 interpolated the bands from 1,967 k-points that symmetry leaves distinct, and misses further points near the edges by about 1 meV. The crystal's lattice planes lie up to 9.9 Å apart, so each k-point near a band edge was put on a line of 16 across the zone, at right angles to those planes. As a check, the sums were repeated with lines of half as many, and with a Fourier series that is smoother from one line to the next, each time with other random shifts. That changes the given tables of Seebeck coefficients and conductivities by 2% or less, with a coefficient's size taken as at least 86 μV/K and at most 500.", "The remaining notes are on the crystal's structure and ground state.", "Its volume ends 8% larger than in the measured structure from which it began, which is beyond the usual error."]}, "run_times": {"this_property": ["r²SCAN+SOC single point with band energies, 11 runs (20 atoms, 24 k-points): from 56 s (bands at 28 k-points) to 10 min (bands at 222 k-points) on 16 vCPUs, summing to 61 min.", "BoltzTraP2, band interpolation and Boltzmann transport, 3 runs (20 atoms, 36 bands): from 26 s (986 irreducible k-points) to 50 s (1,967 irreducible k-points) on 4 vCPUs (AMD EPYC), summing to 2.0 min.", "BoltzTraP2, band interpolation and search for valleys (20 atoms, 36 bands, 419 irreducible k-points): 3 s on 4 vCPUs (Intel Xeon).", "Together these used 17 vCPU-hours."]}}